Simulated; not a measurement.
{"formula": "BaSrMo2O8", "space_group": "I-4m2", "property": "relaxed structure and formation energy", "method": {"name": "r²SCAN", "program": "dft", "known_error": "On oxides and halides in our tests, it missed measured formation enthalpies by 0.07 eV per atom and volumes by 1% on average. Its competing phases and elements may have used one too. Put on one zero, their energies agreed within 0.13 meV per atom in nine of ten, but about one magnetic run in fifty ended in another state."}, "notes": ["A learned potential took the relaxation's first steps, and DFT finished it. No distortion of lower symmetry was looked for, except any that an order of spins or orbitals brings, so the crystal may be unstable against one.", "The hull is built from a list of measured and predicted phases of these elements, in the same method. Most of those were relaxed by a learned potential and then loosely by DFT, which in a few left the potential's cell as it was.", "In our tests the cohesive energies of 22 transition metals missed by 0.4 eV per atom on average, and a compound carries its elements' errors in proportion.", "A label such as Mo1 counts that element's sites, in the structure's order.", "The formation energy is relative to bcc Ba, fcc Sr (ferromagnetic in r²SCAN, unlike the real metal; the moments lower that metal by about 8 meV per Sr atom), bcc Mo and O₂ molecules.", "Our list of phases has no other structure of this formula, so none was compared.", "In a wide-gap oxide of Ti, V, Nb, Ta, Mo or W, the gap in r²SCAN is typically 0 to 15% below the measured edge of absorption, by our tests."], "structure": {"cell": {"a": 7.859, "c": 6.988}, "sites": [["Ba", "2a", 0, 0, 0], ["Sr", "2c", 0, 0.5, 0.25], ["Mo", "2b", 0, 0, 0.5], ["Mo", "2d", 0, 0.5, 0.75], ["O", "8i", 0.18, 0, 0.6526], ["O", "8i", 0.3255, 0, 0.0907]], "relaxed_in": "r²SCAN", "before_relaxation": {"source": "a calculated one from the Alexandria database", "space_group": "I-4m2", "cell": {"a": 7.977, "c": 7.074}, "sites": [["Ba", "2a", 0, 0, 0], ["Sr", "2c", 0, 0.5, 0.25], ["Mo", "2b", 0, 0, 0.5], ["Mo", "2d", 0, 0.5, 0.75], ["O", "8i", 0.1803, 0, 0.6535], ["O", "8i", 0.3251, 0, 0.09]]}}, "values": {"formation_energy_eV_per_atom": -2.717, "energy_above_hull_meV_per_atom": 50, "cohesive_energy_eV_per_atom": 5.87, "band_gap_eV": 4.35, "gap_is_direct": false, "least_direct_gap_eV": 4.38, "density_g_per_cm3": 4.19, "volume_Å3_per_atom": 17.98, "magnetic_order": "none", "dimensions_of_bonding": 3, "is_polar": false, "nearest_neighbours_Å": {"Mo–O": 1.77, "Sr–O": 2.61, "Ba–O": 2.64}, "neighbours": {"Ba": "8 O (4 at 2.64 and 4 at 2.81 Å) [distorted BaO₈ triangular dodecahedron]", "Sr": "8 O (4 at 2.61 and 4 at 2.75 Å) [distorted SrO₈ triangular dodecahedron]", "Mo1": "4 O at 1.77 Å [MoO₄ tetrahedron]", "Mo2": "4 O at 1.77 Å [MoO₄ tetrahedron, angles 102 to 113°]", "O1": "1 Mo at 1.77 Å, 1 Sr at 2.61 Å and 1 Ba at 2.81 Å", "O2": "1 Mo at 1.77 Å, 1 Ba at 2.64 Å and 1 Sr at 2.75 Å"}, "shortest_distances_of_other_pairs_Å": {"Ba–Mo": 3.49, "Sr–Mo": 3.49}, "lowest_mixture_of_other_formulas": [{"formula": "BaMoO4", "space_group": "I4_1/a", "share_of_atoms": 0.5, "formation_energy_eV_per_atom": -2.761, "structure_is_from": "the Materials Project"}, {"formula": "SrMoO4", "space_group": "I4_1/a", "share_of_atoms": 0.5, "formation_energy_eV_per_atom": -2.772, "structure_is_from": "the Materials Project"}], "energy_above_that_mixture_meV_per_atom": 50}, "measured": ["Measured on BaSr(MoO4)2 (alloy, I41/a): band gap 4.71 eV (nanostructure, UV-visible absorption)."], "notes_on_the_results": {"notes": ["Through its 8 O, Ba shares edges with 4 Sr and 2 Mo, and corners with 4 Mo. Through its 8 O, Sr shares edges with 4 Ba and 2 Mo, and corners with 4 Mo. Through its 4 O, Mo1 shares edges with 2 Ba, and corners with 4 Sr. Through its 4 O, Mo2 shares edges with 2 Sr, and corners with 4 Ba.", "No moments survive from a start with parallel spins.", "The band gap is indirect, from the zone-boundary point k = (0.5, 0, 0.5) to Γ. The least direct gap lies at Γ. Here k is in the reciprocal axes of the conventional cell."]}, "run_times": {"relaxation_and_ground_state": ["The learned potential PET-MAD, first guess at the structure, which DFT may not use (12 atoms): 16 s on 4 vCPUs (Intel Xeon).", "r²SCAN single point, 2 runs (12 atoms): 17 s (45 k-points, spin-polarised) and 24 s (192 k-points) on 4 vCPUs (AMD EPYC).", "r²SCAN relaxation (12 atoms, 45 k-points, 5 steps): 20 s on 4 vCPUs (AMD EPYC).", "r²SCAN single point with band energies, 2 runs (12 atoms, 45 k-points): 10 s (bands at 8 k-points) and 26 s (bands at 37 k-points) on 4 vCPUs (AMD EPYC).", "Together these used 7.5 vCPU-minutes."]}}